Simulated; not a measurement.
{"material": "amorphous Al₈₄Hf₁₆ oxide", "nominal_atomic_percent": {"Al": 32.56, "Hf": 6.2, "O": 61.24}, "how_its_cells_were_made": "The learned potential PET-MAD-S 1.6 cooled 6 melts of about 98 atoms (starting temperature 3100 to 3500 K) at 68 to 77 K/ps, with its pressure corrected to DFT's, to 45% of their starting temperature, and then to 300 K in a few ps. VASP, in r²SCAN+rVV10 without spin, then relaxed each glass's atoms and volume at 0 K. Springs kept the hot anions from pairing. So fast a quench leaves more disorder than a real glass has, and the composition may really crystallise or unmix.", "cell": "Number 4 of 6. One cell's values scatter about the glass's.", "atoms_in_the_cell": {"Al": 32, "Hf": 6, "O": 60}, "structure": {"method": "A learned potential's quench, last relaxed in r²SCAN+rVV10 by our DFT code.", "cubic_cell_side_angstrom": 10.349, "positions_angstrom": {"Al": [[7.52, 1.46, 5.33], [2.11, 1.78, 6.98], [7.67, 1.25, 2.73], [0.93, 2.85, 2.94], [6.51, 6.49, 7.57], [1.2, 2.3, 9.88], [5.26, 10.04, 1.31], [7.01, 1.22, 7.96], [3.39, 3.93, 9.34], [5.24, 7.52, 1.19], [4.44, 0.9, 5.9], [0.93, 0.03, 4.64], [6.3, 7.19, 4.8], [8.64, 9.14, 3.36], [5.91, 5.01, 2.25], [7.86, 4.31, 4.61], [1.43, 9.69, 0.25], [8.67, 3.93, 1.51], [9.36, 8.74, 8.66], [0.75, 4.38, 5.71], [6.6, 9.09, 9.14], [1.98, 9.23, 7.42], [3.99, 9.09, 3.94], [8.05, 6.58, 2.77], [7.85, 6.22, 10.12], [3.81, 0.46, 9.02], [2.53, 6.85, 0.3], [4.12, 7.08, 8.47], [6.15, 3.79, 9.64], [0.65, 6.39, 7.94], [0.61, 5.08, 0.5], [3.22, 6.6, 5.78]], "Hf": [[4.36, 2.28, 1.85], [3.04, 4.94, 3.18], [9.15, 3.38, 7.59], [1.07, 7.82, 3.05], [4.93, 3.98, 6.34], [9.17, 0.77, 0.18]], "O": [[4.55, 3.38, 0.25], [2.29, 6.71, 4.15], [6.86, 4.07, 6.13], [8.44, 2.18, 1.42], [2.58, 2.94, 2.32], [2.64, 1.96, 8.77], [10.13, 9.35, 10.08], [9.17, 5.28, 0.39], [1.03, 6.53, 9.69], [7.52, 2.62, 4.0], [0.49, 1.46, 3.81], [3.43, 5.68, 9.35], [4.81, 3.56, 8.27], [9.51, 7.5, 2.46], [4.89, 3.77, 3.03], [2.24, 9.34, 3.95], [4.61, 7.75, 4.96], [4.81, 5.94, 7.08], [9.96, 2.19, 9.17], [3.57, 0.11, 7.2], [7.32, 6.97, 6.17], [6.72, 5.41, 9.02], [4.01, 7.78, 10.22], [4.48, 6.05, 1.95], [7.83, 0.18, 4.22], [1.88, 8.4, 1.3], [2.95, 7.75, 7.22], [8.09, 10.16, 8.77], [3.92, 0.59, 0.54], [8.56, 10.16, 1.88], [6.9, 6.58, 1.32], [6.84, 4.09, 1.01], [5.68, 7.94, 8.22], [1.58, 5.73, 6.54], [1.71, 3.94, 9.97], [5.66, 0.33, 8.86], [0.92, 0.99, 0.69], [7.32, 8.0, 3.61], [4.49, 0.35, 4.3], [0.13, 3.62, 1.57], [6.27, 8.92, 0.48], [6.56, 5.64, 3.86], [4.66, 8.77, 2.36], [8.45, 1.58, 6.79], [2.33, 9.7, 9.12], [9.34, 4.2, 5.61], [7.36, 2.7, 8.88], [0.33, 8.2, 7.62], [1.33, 4.16, 4.09], [10.18, 9.07, 4.24], [9.67, 5.22, 8.06], [6.02, 1.07, 2.05], [6.06, 1.36, 6.38], [3.8, 5.03, 5.05], [3.5, 2.42, 6.03], [0.85, 3.02, 6.89], [1.27, 0.24, 6.39], [8.07, 7.66, 9.12], [1.78, 5.87, 1.68], [8.62, 4.89, 3.02]]}}, "density": {"method": "The volume that VASP's r²SCAN+rVV10 gave after the learned potential's quench.", "known_error": "It was 4% from the measured density (root mean square) in 45 oxide glasses and dense films.", "g_per_cm3": 4.34}, "thermal_conductivity": {"method": "Calculated by the harmonic theory of Allen and Feldman, in r²SCAN+rVV10 without spin, by our plane-wave PAW DFT code. That relaxed the cell's atoms again at its volume, to 0.003 eV/Å, and found its force constants by perturbation theory, at 500 eV and Γ. They were interpolated to 4×4×4 wavevectors, with the long-ranged forces of the Born charges. A mode's diffusivity sums its couplings to the others by the heat flux, and we gave that sum's delta function a Gaussian's standard deviation of 1.5 meV, which is four spacings of the lower half of the modes. The modes have Bose–Einstein statistics, and the structure is frozen at every temperature. Anharmonicity, the long free paths of sound waves, any electrons' heat and a film's interfaces are left out.", "known_error": "It usually reads low, and it failed its check on films. For about 55 bulk oxide glasses at room temperature, it gave a median 0.8 of the measured value, and 0.65 to 1.1 for eight in ten. About a quarter of those were measured as diffusivities, which we multiplied by our own heat capacities. For 19 oxide and nitride films the median was 0.8 too, but that range was 0.5 to 1.6, and it predicted the changes between one laboratory's films no better than assuming none. In–Zn and In–Ga–Zn oxides read 0.45 to 0.75, and no oxide of Hf or Zr could be checked. Other temperatures are nearly unchecked, and the cold values can be much lower still, as Si₃N₄'s was at 100 K.", "at_300_k_w_per_m_k": 1.15, "along_x_y_and_z_at_300_k_w_per_m_k": [1.12, 1.22, 1.1], "by_temperature_w_per_m_k": {"100 K": 0.432, "150 K": 0.683, "200 K": 0.883, "250 K": 1.03, "300 K": 1.15, "400 K": 1.29, "500 K": 1.38, "600 K": 1.43}}, "dielectric_response": {"method": "Perturbation theory in r²SCAN+rVV10 by our DFT code, on a shifted 2×2×2 mesh, with the ions' part from the harmonic modes at Γ. One soft mode can dominate that part in a cell.", "known_error": "These weren't themselves checked against measurements. In 356 oxide cells both constants were a median 2% above those of a method in VASP, whose static constant erred by about 25% against measured oxides. That one was 1.6 to 1.8 times too high for five of nine films with much La or Zr, and only 0.4 to 0.6 of the four highest measured constants, those of Nb₂O₅, SrTa₂O₆, LaLuO₃ and a bismuth borate.", "electronic_dielectric_constant": 3.04, "static_dielectric_constant": 9.54, "mean_born_charges_e": {"Al": 2.79, "Hf": 4.45, "O": -1.93}}, "run_times": ["r²SCAN+rVV10 relaxation, perturbation theory with a field and Allen–Feldman sums in our DFT code (98 atoms): 379 s on 16 vCPUs (AMD EPYC)."]}